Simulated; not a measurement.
{"formula": "P", "space_group": "Pmna", "property": "surface energy and work function", "of": {"face": "(0 1 0)", "termination": "P, with P at 2.12 Å beneath it as cut"}, "method": {"name": "r²SCAN+rVV10 on a slab", "program": "dft", "known_error": "In our r²SCAN tests, work functions were 0.2 eV too low on average and up to 0.7 (37 faces of 16 crystals), and five elements' mean surface energies within 21% of measurement; compounds' are untested."}, "notes": ["The surface stress is rough: in our test on one face of a metal, it went from 0.8 to 1.9 N/m with the mesh and the thickness.", "Layers, chains or molecules can stay where the learned potential left them, with forces under the limit, so the outer atoms' moves are unsure.", "The cut breaks no bond between nearest neighbours.", "The slab is bare and stoichiometric. A learned potential (PET-OMat) chose its cut and starting positions, from which r²SCAN+rVV10 relaxed it. A reconstruction may have been missed, and no other thickness was tried."], "caution": "Some of these results are doubtful; see the notes after them.", "structure": {"cell": {"a": 3.294, "b": 5.676, "c": 4.47}, "sites": [["P", "4h", 0, 0.1871, 0.0852]], "relaxed_in": "r²SCAN+rVV10", "starting_structure": "a calculated one from the Alexandria database", "slab": {"atoms": 12, "thickness_A": 17.0, "surface_cell": {"a": 3.29, "b": 4.47, "gamma": 90.0}}}, "values": {"surface_energy_J_per_m2": 0.17, "cleavage_energy_meV_per_A2": 20.8, "work_function_eV": null, "tensile_surface_stress_averaged_over_directions_N_per_m": -0.3, "outer_atoms_move_out_from_slab_middle_A": {"P": 0.01}}, "ground_state": {"method": "r²SCAN+rVV10", "program": "dft", "energy_above_hull_meV_per_atom": 29, "magnetic_order": "none"}, "notes_on_the_results": {"notes": ["The crystal has next to no gap, but the slab has one of 0.25 eV, and its Fermi level is taken at the middle of that. So its levels are unreliable, and aren't given as values.", "The remaining notes are on the crystal's structure and ground state.", "The crystal lies 29 meV per atom above another structure of this formula, in space group P2/c.", "The ground state's bands, in r²SCAN+rVV10, touch or overlap only slightly, and that functional can close a real gap."]}, "run_times": {"this_property": ["The learned potential PET-OMat, first guess at the structure, which DFT may not use (4 atoms): 9 s on 4 vCPUs (AMD EPYC).", "The learned potential PET-OMat, screening and relaxations of candidate slabs (at most 128 atoms, 13 faces): 1.9 min on 16 vCPUs (AMD EPYC).", "r²SCAN+rVV10 relaxation in a fixed cell (12 atoms, 99 k-points, cell with vacuum, 4 steps): 6 s on 16 vCPUs (AMD EPYC).", "r²SCAN+rVV10 single point, 2 runs: 6 s (4 atoms, 2,652 k-points) and 11 s (12 atoms, 221 k-points, cell with vacuum) on 16 vCPUs (Intel Xeon).", "r²SCAN+rVV10 single point with band energies (12 atoms, 221 k-points, bands at 44 k-points, cell with vacuum): 8 s on 16 vCPUs (AMD EPYC).", "Together these used 39 vCPU-minutes."]}}